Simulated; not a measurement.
{"formula": "ScTaAl2", "space_group": "P4/mmm", "property": "orbital make-up of the electronic states", "method": {"name": "r²SCAN, with Löwdin's projections of the states", "program": "our DFT code", "known_error": "In our tests on 61 crystals, our DFT code and VASP agreed within 0.05 eV on a centre and 1 point on a share nine times in ten, but another choice of orbitals often changes a share by 10 to 60% of itself, and typically moves a centre by 0.1 eV, or by 0.3 for an early metal's d and 0.7 for a metal's p."}, "notes": ["Our DFT code projects the states on free atoms' orbitals, made orthogonal by Löwdin's method, and our own script averages over energy, so counts and shares are approximate.", "A shell's centre is the mean energy of the middle 80% of its filled states, over all its element's atoms, and its marks are the means around their 10% and 90% points. Its count includes its share of the bonds, so a formally empty shell has one too.", "Energies are from the Fermi level, and states are counted down to −17 eV. A shell may have gaps between its marks, so its centre is a mean and needn't be a level. Weight in a distant band can pull a mark far out, and the centre too.", "Densities of states are of both spins, and are converged to about 5%, except beside narrow peaks and in dips. Those at the Fermi level are averaged over about 0.1 eV, so beside a steep edge they take in its tail.", "The rest of the states lies in shells that aren't named, such as most elements' outer s, or in no orbital, as between the atoms. Most metals' empty p shells aren't projected on, so their neighbours' counts and shares take in part of that weight.", "The d shell of Sc is wide enough to take in part of the neighbours' states, so its weight in the filled states and at the Fermi level can be too high.", "These states are calculated without spin–orbit coupling, which would split Ta 5d.", "The remaining notes are on the crystal's structure and ground state.", "r²SCAN can give a metal moments that are too large, or that the real one lacks, and can choose the wrong order."], "caution": "The crystal's structure or ground state is in some doubt; see the notes after the results.", "values": {"filled_shells": {"Sc 3d": {"electrons_per_atom": 2.0, "centre_eV": -1.55, "lower_mark_eV": -4.2, "upper_mark_eV": -0.2}, "Ta 5d": {"electrons_per_atom": 4.2, "centre_eV": -2.42, "lower_mark_eV": -5.3, "upper_mark_eV": -0.6}, "Al 3p": {"electrons_per_atom": 2.3, "centre_eV": -3.14, "lower_mark_eV": -6.8, "upper_mark_eV": -1.0}}, "states_at_the_fermi_level_per_eV_per_atom": 0.37, "mean_states_per_eV_per_atom_in_ranges_from_the_fermi_level": {"−1.5 to 0 eV": 0.56, "−0.3 to 0 eV": 0.45, "0 to 0.3 eV": 0.4, "0 to 1.5 eV": 0.61}, "shares_at_the_fermi_level_percent": {"Sc 3d": 46, "Ta 5d": 29, "Al 3p": 16, "the rest": 10}, "states_at_the_fermi_level_per_eV_per_atom_of_its_element": {"Sc 3d": 0.68, "Ta 5d": 0.43, "Al 3p": 0.12}}, "structure": {"cell": {"a": 2.889, "c": 8.499}, "sites": [["Sc", "1a", 0, 0, 0], ["Ta", "1b", 0, 0, 0.5], ["Al", "2h", 0.5, 0.5, 0.2618]], "relaxed_in": "r²SCAN", "starting_structure": "a calculated one from the Alexandria database"}, "ground_state": {"method": "r²SCAN", "program": "our DFT code", "energy_above_hull_meV_per_atom": 73, "magnetic_order": "antiferromagnetic", "kind_of_order_is_decided_in_this_method": false}, "notes_on_the_results": {"notes": ["Within 1.5 eV of the Fermi level the density of states, per eV and atom and averaged over about 0.1 eV, is highest (0.87) at +0.90 eV. Within 1.5 eV of the Fermi level it is lowest (0.37) at the Fermi level.", "The remaining notes are on the crystal's structure and ground state.", "The magnetic order is undecided, since the lowest states are too close to rank with confidence."]}, "run_times": {"this_property": ["Our DFT code, r²SCAN single point with density of states (8 atoms, 432 k-points, 2,116-point k-mesh for the density of states, spin-polarised): 24 s on 16 vCPUs (AMD EPYC)."]}}